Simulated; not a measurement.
{"formula": "CaB4O7", "space_group": "Pmn2_1", "property": "point defect", "of": {"defect": "N on O's site", "site": ["O", "4b", 0.2251, 0.8629, 0.6571]}, "method": {"name": "r²SCAN supercell at one k-point, searched from several starting structures in PBEsol, corrected for its size, and set against HSE06's band edges", "program": "VASP 6.6.1, with our DFT code for the band edges and the permittivity, and pydefect 0.10.1 for the correction", "known_error": "Twenty-four acceptors' levels were 0.26 eV from measured ones on average, and mostly too deep; formation energies were 0.5 eV off for Schottky and Frenkel pairs, nearly all in halides, and a like calculation of neutral oxygen vacancies was 0.8 eV off."}, "notes": ["The remaining notes are on the crystal's structure and ground state.", "A real form can lie above another if it is made at high pressure or temperature. DFT can also misrank two forms, as r²SCAN puts rutile above anatase, and hcp Co above bcc.", "The gap in r²SCAN is typically 20 to 30% too narrow, by our tests."], "caution": "Some of these results are doubtful; see the notes after them.", "structure": {"cell": {"a": 10.583, "b": 4.367, "c": 4.192}, "sites": [["Ca", "2a", 0, 0.1955, 0], ["B", "4b", 0.1206, 0.6731, 0.4933], ["B", "4b", 0.2493, 0.8218, 0.0164], ["O", "2a", 0, 0.7831, 0.6033], ["O", "4b", 0.1336, 0.7229, 0.1529], ["O", "4b", 0.1378, 0.3522, 0.5704], ["O", "4b", 0.2251, 0.8629, 0.6571]], "relaxed_in": "r²SCAN", "starting_structure": "a calculated one from the Materials Project"}, "values": {"host_band_gap_eV": 8.59, "stable_charges": [0, -1], "further_charges_may_be_stable": true, "transition_levels": [{"charges": "0/-1", "above_valence_band_eV": 2.5, "below_conduction_band_eV": 6.09}], "formation_energy_with_fermi_level_at_valence_band_top_eV": {"0": 2.23, "-1": 4.73}, "formation_energy_with_fermi_level_in_mid_gap_eV": 0.44, "growth_for_these_energies": {"favours_the_defect": "most", "chemical_potentials_from_elements_at_0_K_eV": {"N": -1.03, "O": -3.14}, "in_equilibrium_with": ["N₂ gas at 1000 K and 1 bar", "solid Ca₂B₆O₁₁ from the Materials Project", "solid CaB₆O₁₀ from the Materials Project", "solid BN from the Materials Project"]}, "unpaired_electrons": {"0": 1, "-1": 0}, "capture_of_a_carrier": {"charge_before": 0, "captures": "electron", "zero_phonon_line_eV": 6.09, "relaxation_energy_eV": 1.63, "mean_phonon_energy_meV": 118, "huang_rhys_factor": 13.9, "classical_barrier_to_nonradiative_capture_eV": 3.04, "emission_peak_if_radiative_eV": 4.46, "emission_width_at_300_K_eV": 1.04}}, "ground_state": {"method": "r²SCAN", "program": "our DFT code", "energy_above_hull_meV_per_atom": 6, "magnetic_order": "none"}, "notes_on_the_results": {"notes": ["Charges from +1 to −1 were calculated, in a supercell of 120 atoms whose images lie 9.5 Å apart. There, at one mean-value k-point, away from Γ, VASP relaxed eleven defect structures with PBEsol, and then, with r²SCAN, the best at each charge that the defect held. A relaxation stops, often at its first step in the second functional, once it is predicted to gain under 4 meV more in the first or 8 meV in the second, and that gain is counted. One that runs out of steps may have up to 50 meV left. The size correction (after Kumagai and Oba) uses a static permittivity of 9.9 to 13.5 by axis. Of three sites it is on the one that is lowest at a charge of −1, by 1.25 and 1.49 eV in PBEsol. Its other charges were started only there, and on another site its levels may differ. Of the four sites that O has, only three were calculated.", "Aligned by the mean electrostatic potential, HSE06's valence-band top lies 0.89 eV below r²SCAN's, and its conduction-band bottom 0.56 eV above r²SCAN's, whose gap is 7.13 eV with the supercell's settings. Unless it is said below, a deep level stays put while those edges move, so its depth changes by that edge's shift.", "At a charge of −1, it has 3 B at 1.49 Å, where O had 3 B at 1.53 Å. At a charge of 0, with one unpaired electron and 69% of the atoms' spin on one N, it has 3 B at 1.54 Å, where O had 3 B at 1.53 Å. At a charge of +1, it has 3 B at 1.54 Å, where O had 3 B at 1.53 Å.", "These energies put the crystal 2 meV per atom above its competing phases of other formulas, which is within the functional's error, so it is taken as level with them, which narrows the chemical potentials' range or fixes them.", "At a charge of 0 the defect can capture an electron from the conduction-band bottom, which frees 6.09 eV. The atoms then move, by 2.4 amu^½ Å in mass-weighted distance, and give 1.63 eV to phonons, so the emission peaks at 4.46 eV. Of that relaxation, 0.50 eV is the correction for the cell's size, mostly for the ions' polarisation beyond it. The motion and its forces are only those within the cell. By the forces that set off that motion, the phonons' mean energy is 118 meV, and so the Huang–Rhys factor is 14. That makes the band 1.03 eV wide at half its height in the cold, and 1.04 eV at 300 K. The two states' parabolas cross 3.0 eV up, which is the classical barrier to capture without light. Any error in HSE06's gap passes into these energies. Stiff modes rule the phonons' mean energy, so the Huang–Rhys factor is a lower bound. The electron is taken from its band's edge, though by this method it first traps itself in this crystal, by 0.42 eV, which would lower the zero-phonon line by as much. In our tests in GaN, this method's emission peaks were 0.15 to 0.9 eV too low.", "At a charge of +1, but for the move of the valence-band top to HSE06's, holes are bound hardly more deeply than in the perfect crystal, if at all, and may lie on the host. So that charge isn't counted. Whether a charge more positive than 0 is stable isn't known, since that turns on an energy that this method can't give.", "These numbers aren't settled, and are only for information. With the Fermi level at the valence-band top, the formation energy came out at 1.88 eV at a charge of +1. Counted from the valence-band top, the runs put the level (+1/0) at 0.35 eV.", "N₂ and O₂ are taken as no richer than at 1000 K and 1 bar, and all else is at 0 K. With the Fermi level less than 3.86 eV below the conduction-band bottom its energy is below zero, so it would form until it had pushed the Fermi level back.", "Only the nearest neighbours are listed, so longer bonds may be left out. HSE06 often makes so wide a gap too narrow, by a few tenths of an eV or, in the widest, by over 2 eV, so levels may lie further from one edge or both than is given, and one just inside the true gap may be missed. The edges' error also passes into the formation energies of charged states, and of those with a shallow or localised carrier.", "The remaining notes are on the crystal's structure and ground state.", "The crystal lies 6 meV per atom above another structure of this formula, one from the Materials Project in space group P2_1/c."]}, "run_times": {"this_property": ["Our DFT code, r²SCAN single point (24 atoms, 60 k-points): 12 s on 4 vCPUs (AMD EPYC).", "Our DFT code, HSE06 single point with band energies (24 atoms, 36 k-points, bands at 2 k-points): 41 s on 16 vCPUs (AMD EPYC).", "Our DFT code, r²SCAN single point with band energies (24 atoms, 147 k-points, bands at 4 k-points): 20 s on 4 vCPUs (AMD EPYC).", "Our DFT code, r²SCAN DFPT Γ-point phonons, permittivity and Born charges with their ground state (24 atoms, 60 k-points, further k-points of its own for the field's response): 46 s on 16 vCPUs (AMD EPYC).", "pydefect, finite-size charge corrections, 12 runs: 2 to 4 s each on 4 vCPUs (AMD EPYC), summing to 31 s.", "Its runs, timed or not, include those on the perfect crystal, and any on an element, but not those behind its hull of competing phases."]}}